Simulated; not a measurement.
{"formula": "Rb2AuVS4", "space_group": "Fddd", "property": "Mössbauer parameters", "of": {"nucleus": "197Au"}, "method": {"name": "r²SCAN+rVV10", "program": "dft", "known_error": "Those of linear gold(I) were 11 to 38% too small, and those of square-planar gold(III) up to 1.9 mm/s off, most of all where the measured one is near zero."}, "notes": ["Spin–orbit coupling is left out, which can move the gradients at and beside Au. In our tests it moved some heavy elements' by next to nothing, and Bi's in Bi₂Se₃ by over half."], "caution": "The crystal's structure or ground state is in some doubt; see the notes after the results.", "values": {"sites": {"Au": {"isomer_shift_mm_per_s": null, "quadrupole_splitting_mm_per_s": -1.55, "Vzz_1e21_V_per_m2": -14.5, "asymmetry": 0.12, "Vzz_axis": "along a"}}}, "structure": {"origin_choice": 2, "cell": {"a": 5.641, "b": 13.249, "c": 23.095}, "sites": [["Rb", "16g", 0.125, 0.125, 0.3023], ["Au", "8a", 0.125, 0.125, 0.125], ["V", "8b", 0.125, 0.125, 0.625], ["S", "32h", 0.085, 0.2764, 0.8193]], "relaxed_in": "r²SCAN+rVV10", "starting_structure": "a calculated one from the Alexandria database"}, "ground_state": {"method": "r²SCAN+rVV10", "program": "dft", "energy_above_hull_meV_per_atom": 35, "magnetic_order": "none"}, "notes_on_the_results": {"notes": ["The parameters are for atoms at rest. Velocities are for the γ ray of 77.3 keV. The splitting has the sign of eQVzz, for the ground level's tabulated quadrupole moment Q of +547 mb (Stone, IAEA, INDC(NDS)-0833, 2021).", "At Au the isomer shift comes out as −0.65 mm/s.", "By Löwdin's projections in the DFT code, Au's d orbitals hold 9.63 electrons, and dxy + dx²−y² − (dxz + dyz)/2 − dz² is +0.06, with z along the axis of Vzz. These counts move charge from anions to cations, so they compare only between sites with like neighbours, and to about 0.03 electron. A positive imbalance makes Vzz more positive, but uneven p orbitals, which aren't counted, often outweigh it.", "The isomer shift is against a source in Pt, from the density at the nucleus by a straight line that is fitted to the measured shifts of 12 sites. It misses those by nearly a fifth of their range, so the shift isn't given as a value.", "The remaining notes are on the crystal's structure and ground state.", "At its size, the gap in r²SCAN+rVV10 is typically 20 to 40% too narrow, by our tests, and can be under half the real one."]}, "run_times": {"this_property": ["r²SCAN+rVV10 single point with electric field gradients (16 atoms, 120 k-points): 16 s on 4 vCPUs (Intel Xeon).", "r²SCAN+rVV10 single point (16 atoms, 120 k-points): 15 s on 16 vCPUs (AMD EPYC).", "Together these used 5.1 vCPU-minutes."]}}